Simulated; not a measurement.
{"formula": "AgBr", "space_group": "Fm-3m", "property": "the electronic and static permittivities, Born charges and optical vibrations at Γ", "method": {"name": "the dielectric response, starting from the crystal as relaxed in RPBE", "program": "our DFT code", "run_in": "RPBE", "as_run": ["Our DFT code calculated the response to a field and the vibrations at Γ by perturbation theory in RPBE, for the relaxed crystal."], "by_quantity": ["birefringence: RPBE, of the electrons alone, at long wavelengths; in size", "refractive index: RPBE, of the electrons alone, at long wavelengths"], "in_general": "Perturbation theory gives the electronic permittivity and, except in most magnets, the Born charges. Where it can't take the ground state's functional, another stands in. Harmonic vibrations give the ions' part. Against measurements, r²SCAN's electronic permittivity was typically 5% off (HSE06's 2%), at worst 31% high or 66% low, and the top frequency 3%. Across 120 crystals, r²SCAN's static permittivity was typically 4% off below 20, and 21% above. Our DFT code gives the electrons' response and force constants. A repeat uses VASP. Our own scripts take slopes where runs give only forces or Berry phases, impose symmetry and sum rules, find the modes, and apply Gonze and Lee's formulas."}, "notes": ["Our DFT code calculated the response to a field and the vibrations at Γ by perturbation theory in RPBE, for the relaxed crystal."], "structure": {"cell": {"a": 5.995}, "sites": [["Ag", "4a", 0, 0, 0], ["Br", "4b", 0.5, 0.5, 0.5]], "relaxed_in": "RPBE", "starting_structure": "a measured one from the Crystallography Open Database"}, "values": {"electronic_permittivity": 5.39, "static_permittivity": 30.6, "refractive_index": 2.321, "birefringence": 0, "lowest_optical_vibration_at_Γ_in_cm⁻¹": 44, "highest_vibration_at_Γ_without_the_longitudinal_shift_in_cm⁻¹": 44, "highest_vibration_at_Γ_with_the_longitudinal_shift_in_cm⁻¹": 105}, "notes_on_the_results": {"notes": ["Electronic permittivity ε∞, with the ions held: 5.39. Well below the gap and above the vibrations, the mean gives a refractive index of 2.321.", "Born charges in e, as means over directions: Ag +1.57, Br −1.57.", "Static permittivity, with the ions free and the cell held: 30.6. The ions' part comes from the vibration at 44 cm⁻¹, whose kinetic energy is 57% Br and 43% Ag.", "Optical vibrations at Γ, without the longitudinal shift, in cm⁻¹: 44* (×3). Those marked * are infrared-active. With the field that a long polar wave brings, the highest frequency in any direction is 105 cm⁻¹."]}, "run_times": {"this_calculation": ["Our DFT code, RPBE DFPT Γ-point phonons, permittivity and Born charges with their ground state (2 atoms, 7×7×7 k-mesh, 8×8×8 k-mesh for the field's response in a reduced basis): 12 s on 4 vCPUs (Intel Xeon)."]}}